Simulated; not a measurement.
{"formula": "AuGaSe2", "space_group": "P4_2/m", "property": "shifts of the vibrations at Γ with pressure", "method": {"name": "harmonic modes at Γ, from force constants by displacements in r²SCAN+rVV10, in cells with 2% less and more volume, with the shape and atoms relaxed", "program": "The DFT code, with our own scripts for the modes and their slopes", "known_error": "In our tests on 14 insulators without moments, half of 62 measured slopes, all under 10 cm⁻¹ per GPa, were met within 0.4, and nine in ten within 1.1."}, "notes": ["A Grüneisen parameter is −d ln ν/d ln V, and a slope is that times the frequency over the bulk modulus, both at zero pressure and 0 K.", "Under 50 cm⁻¹ neither a Grüneisen parameter nor a slope counts as a value, since a small error in the forces can change them much.", "In our tests, two codes' Grüneisen parameters differed by up to 0.15 for lines above 170 cm⁻¹, and mostly by up to 0.4 for those from 90 to 150, and none under 90 was compared. For a line near 90 cm⁻¹ that pressure softens fast, they were −5.9 and −4.4.", "Polar modes are taken at their transverse frequencies.", "The values leave out spin–orbit coupling.", "The remaining notes are on the crystal's structure and ground state.", "The gap in r²SCAN+rVV10 is typically 20 to 30% too narrow, by our tests."], "caution": "The crystal's structure or ground state is in some doubt; see the notes after the results.", "structure": {"cell": {"a": 5.976, "c": 6.378}, "sites": [["Au", "2c", 0, 0.5, 0], ["Ga", "2e", 0, 0, 0.25], ["Se", "4j", 0.252, 0.1824, 0]], "relaxed_in": "r²SCAN+rVV10", "starting_structure": "a calculated one from the Open Quantum Materials Database"}, "values": {"highest_mode_slope_cm-1_per_GPa": 2.9, "highest_mode_gruneisen_parameter": 0.15, "least_gruneisen_parameter_of_modes_from_50_cm-1": -1.0, "modes": [{"frequency_cm-1": 43, "symmetry": "Eu", "allowed_in": "infrared", "gruneisen_parameter": null, "slope_cm-1_per_GPa": null, "kinetic_energy_and_motion": "Au 77%, Se 20%"}, {"frequency_cm-1": 54, "symmetry": "Bu", "allowed_in": "neither Raman nor infrared", "gruneisen_parameter": 0.0, "slope_cm-1_per_GPa": 0.0, "kinetic_energy_and_motion": "Au 100%"}, {"frequency_cm-1": 67, "symmetry": "Eg", "allowed_in": "Raman", "gruneisen_parameter": -1.0, "slope_cm-1_per_GPa": -4.7, "kinetic_energy_and_motion": "Se 54%, Ga 46%"}, {"frequency_cm-1": 72, "symmetry": "Au", "allowed_in": "infrared", "gruneisen_parameter": 0.0, "slope_cm-1_per_GPa": -0.2, "kinetic_energy_and_motion": "Au 53%, Se 28%, Ga 18%"}, {"frequency_cm-1": 81, "symmetry": "Eu", "allowed_in": "infrared", "gruneisen_parameter": -0.7, "slope_cm-1_per_GPa": -4.0, "kinetic_energy_and_motion": "Se 40%, Au 34%, Ga 26%"}, {"frequency_cm-1": 147, "symmetry": "Bg", "allowed_in": "Raman", "gruneisen_parameter": -0.1, "slope_cm-1_per_GPa": -1.4, "kinetic_energy_and_motion": "Se 73%, Ga 27%"}, {"frequency_cm-1": 164, "symmetry": "Bu", "allowed_in": "neither Raman nor infrared", "gruneisen_parameter": 0.1, "slope_cm-1_per_GPa": 0.6, "kinetic_energy_and_motion": "Se 100%"}, {"frequency_cm-1": 188, "symmetry": "Ag", "allowed_in": "Raman", "gruneisen_parameter": -0.2, "slope_cm-1_per_GPa": -2.5, "kinetic_energy_and_motion": "Se 100%"}, {"frequency_cm-1": 194, "symmetry": "Eg", "allowed_in": "Raman", "gruneisen_parameter": 0.1, "slope_cm-1_per_GPa": 1.3, "kinetic_energy_and_motion": "Ga 54%, Se 46%; stretches Ga–Se"}, {"frequency_cm-1": 200, "symmetry": "Ag", "allowed_in": "Raman", "gruneisen_parameter": 0.8, "slope_cm-1_per_GPa": 10.8, "kinetic_energy_and_motion": "Se 100%"}, {"frequency_cm-1": 207, "symmetry": "Bg", "allowed_in": "Raman", "gruneisen_parameter": 0.5, "slope_cm-1_per_GPa": 7.1, "kinetic_energy_and_motion": "Se 99%; stretches Au–Se"}, {"frequency_cm-1": 215, "symmetry": "Au", "allowed_in": "infrared", "gruneisen_parameter": -0.05, "slope_cm-1_per_GPa": -0.7, "kinetic_energy_and_motion": "Ga 65%, Se 35%; stretches Ga–Se"}, {"frequency_cm-1": 224, "symmetry": "Eu", "allowed_in": "infrared", "gruneisen_parameter": 0.1, "slope_cm-1_per_GPa": 1.5, "kinetic_energy_and_motion": "Se 53%, Au 29%, Ga 18%; stretches Au–Se"}, {"frequency_cm-1": 254, "symmetry": "Eu", "allowed_in": "infrared", "gruneisen_parameter": 0.22, "slope_cm-1_per_GPa": 3.8, "kinetic_energy_and_motion": "Se 51%, Ga 37%; stretches Ga–Se"}, {"frequency_cm-1": 284, "symmetry": "Bg", "allowed_in": "Raman", "gruneisen_parameter": 0.15, "slope_cm-1_per_GPa": 2.9, "kinetic_energy_and_motion": "Ga 72%, Se 28%; stretches Ga–Se"}], "bulk_modulus_GPa": 15, "percent_change_of_axes_for_1_percent_of_volume": {"a": 0.45, "c": 0.11}}, "ground_state": {"method": "r²SCAN+rVV10", "program": "dft", "energy_above_hull_meV_per_atom": 81, "magnetic_order": "none"}, "notes_on_the_results": {"notes": ["A separate calculation of its harmonic spectrum, by frozen waves, found no imaginary mode at its own wavevectors.", "The remaining notes are on the crystal's structure and ground state.", "Learned potentials relaxed some other structures of this formula and put them higher, and DFT didn't calculate them, so one may still be lower."]}, "run_times": {"this_property": ["r²SCAN+rVV10 relaxation in a fixed cell, 7 runs (8 atoms, 200 k-points): from 7 s to 12 s (both of those: 2 steps) on 16 vCPUs (AMD EPYC), summing to 68 s.", "r²SCAN+rVV10 finite-difference Γ-point phonons with their ground state, 3 runs (8 atoms, 96 k-points): 43 to 97 s each on 16 vCPUs (Intel Xeon), summing to 3.3 min.", "Together these used 71 vCPU-minutes."]}}